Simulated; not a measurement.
{"formula": "AgCuS", "space_group": "Pnma", "property": "doping limits", "method": {"name": "r²SCAN supercells of the charged native defects, at one k-point, corrected for their size, and set against HSE06's band edges", "program": "VASP 6.6.1, with our DFT code for the band edges and the permittivity, and pydefect 0.10.1 for the correction", "known_error": "Where two crystals' limits differed by 0.75 eV or more, the one with the lower value had reached the higher measured carrier density in 26 of 26 p-type pairs, mostly against three oxides, and 36 of 47 n-type ones, and in wide gaps the limits can be too hopeful by 0.7 eV or more."}, "notes": ["The limits are from vacancies of Ag, Cu and S; interstitial Ag, Cu and S; the antisites S on Ag, S on Cu, Ag on S and Cu on S. Net charges are in brackets, with any spin. With its electrons paired, each is taken at its usual charges, or, if it has none, at growing charges of both signs, up to one that is too great for it, and beyond 4 only as far as its ions' full charges lead. Unpaired electrons are tried where one of those states has a level for them. A listed state needn't be the defect's stable one anywhere in the gap, and at a high charge may include carriers that the host traps beside it. The supercell has 48 atoms, and its images lie 10.3 Å apart. There, at one mean-value k-point, away from Γ, VASP relaxed 48 defect structures with PBEsol, and then, with r²SCAN, each defect's best at each charge that it held. A relaxation stops, often at its first step in the second functional, once it is predicted to gain under 4 meV more in the first or 8 meV in the second, and that gain is counted. One that runs out of steps may have up to 50 meV left. The size correction (after Kumagai and Oba) uses a static permittivity of 12 to 22 by axis.", "A limit is the Fermi level at which the first of these native defects costs nothing, and says nothing of whether a dopant dissolves or is shallow.", "The remaining notes are on the crystal's structure and ground state.", "A measured crystal that otherwise matches it is reported with a distortion to a lower symmetry, which the calculated one lacks.", "r²SCAN puts Cu's and Ag's filled d levels too high, so such a compound's gap is typically 0.6 to 1.1 eV too narrow, and can close."], "values": {"host_band_gap_eV": 1.22, "p_type_limit_above_valence_band_eV": -0.22, "n_type_limit_below_conduction_band_eV": 0.54, "growth_for_these_limits": "the best for each doping", "are_only_lower_bounds": true}, "structure": {"cell": {"a": 8.156, "b": 3.98, "c": 6.577}, "sites": [["Ag", "4c", 0.0127, 0.25, 0.1787], ["Cu", "4c", 0.24, 0.25, 0.8015], ["S", "4c", 0.2268, 0.25, 0.4519]], "relaxed_in": "r²SCAN", "starting_structure": "a measured one from the Crystallography Open Database"}, "ground_state": {"method": "r²SCAN", "program": "our DFT code", "energy_above_hull_meV_per_atom": 17, "magnetic_order": "none"}, "notes_on_the_results": {"notes": ["Aligned by the mean electrostatic potential, HSE06's valence-band top lies 0.68 eV below r²SCAN's, and its conduction-band bottom 0.12 eV below r²SCAN's, whose gap is 0.66 eV with the supercell's settings. The chemical potentials are bounded by the crystal's competing phases, calculated in our DFT code with r²SCAN at 0 K. Any lower form of its own formula is ignored. These energies put the crystal 17 meV per atom above its competing phases of other formulas, which is within the functional's error, so it is taken as level with them, which narrows the chemical potentials' range or fixes them.", "p-type limit: −0.22 eV, counted from the valence-band top into the gap, and so inside the band. Only with the Fermi level there would interstitial Cu (+) cost nothing. By HSE06's edges that is too near the edge to tell whether p-type doping is hindered. This is with chemical potentials, counted from the elements at 0 K, of 0.00 eV for Ag, −0.21 eV for Cu and −0.37 eV for S, in equilibrium with elemental Ag, solid Ag₂S from the Materials Project and solid CuS from our own calculations. The limit depends on how stable solid CuS really is, for which only a predicted structure was used.", "In that growth, with the Fermi level at the valence-band top, the formation energies, in the order in which the donors would pin it, are 0.22 eV for interstitial Cu (+), 0.34 eV for interstitial Ag (+), 1.15 eV for Ag on S (+), 2.18 eV for S on Cu (+) and 3.10 eV for Cu on S (+). Interstitial Cu (+) has 2 S at 2.20 Å and 2 Cu at 2.61 Å.", "n-type limit: 0.54 eV, counted from the conduction-band bottom into the gap. With the Fermi level there, the Ag vacancy (−) and the Cu vacancy (−) cost nothing. This is with chemical potentials, counted from the elements at 0 K, of 0.00 eV for Ag, −0.18 eV for Cu and −0.41 eV for S, in equilibrium with elemental Ag and solid CuS from our own calculations.", "In that growth, with the Fermi level at the conduction-band bottom, the formation energies, in the order in which the acceptors would pin it, are −0.54 eV for the Ag vacancy (−), −0.54 eV for the Cu vacancy (−), 1.26 eV for interstitial S (2−), 2.12 eV for Cu on S (3−), 2.93 eV for Cu on S (4−, spin 1/2), 2.27 eV for Ag on S (3−), 1.69 eV for Cu on S (2−, spin 1/2), 1.79 eV for Ag on S (2−, spin 1/2), 2.05 eV for the S vacancy (2−), 1.61 eV for Cu on S (−), 1.63 eV for Ag on S (−) and 2.18 eV for interstitial S (−, spin 1/2). Where a defect costs more at a greater charge, by these energies it never takes that charge with the Fermi level in the gap. For a lower form of Ag on S (3−) and a lower form of Cu on S (3−) there is only a rough estimate from PBEsol, by which each would pin the Fermi level later. Around the Ag vacancy (−), its 2 nearest S (at first 2.50 Å away) move about 0.1 Å inwards, and its 4 nearest Cu (at first 2.87 to 2.95 Å away) move by under 0.05 Å on average.", "The S vacancy (2+), the S vacancy (+), S on Ag (3+), S on Ag (+), S on Ag (2+), S on Cu (3+), S on Cu (2+), Ag on S (3+), Ag on S (2+), Cu on S (3+) and Cu on S (2+) are left out, since each doesn't hold that charge here, and takes electrons from the valence band or from distant atoms. The S vacancy (−) and Ag on S (4−) are left out, since each doesn't hold that charge here, and gives electrons to the conduction band or to distant atoms. Whether a defect holds a charge was tested only in PBEsol or r²SCAN, so a state that is left out might be held with the Fermi level between r²SCAN's band edge and HSE06's. The p-type limit lies beyond r²SCAN's own band edge, so such a state could pin the Fermi level sooner. Ag on Cu and Cu on Ag weren't calculated, being neutral at the ions' usual charges. But such an added ion may take another charge, so a limit may be too hopeful. A hole or an electron in a wide orbital that is made of a band's own states is taken to move with that band's edge from r²SCAN to HSE06. The formation energies above include that change, which is 1.36 eV for Cu on S (+), 0.68 eV for interstitial S (−, spin 1/2), −0.23 eV for Ag on S (3−), −0.12 eV for Ag on S (2−, spin 1/2) and −0.12 eV for Cu on S (4−, spin 1/2).", "The remaining notes are on the crystal's structure and ground state.", "The crystal's relaxation began in space group Pmc2_1 with 12 atoms in the primitive cell, and ended within 0.03 Å of the higher symmetry of space group Pnma."]}, "run_times": {"this_property": ["Our DFT code, r²SCAN single point (12 atoms, 54 k-points): 10 s on 4 vCPUs (AMD EPYC).", "Our DFT code, HSE06 single point with band energies (12 atoms, 72 k-points, bands at 2 k-points): 2.3 min on 16 vCPUs (AMD EPYC).", "Our DFT code, r²SCAN single point with band energies (12 atoms, 108 k-points, bands at 4 k-points): 13 s on 4 vCPUs (AMD EPYC).", "Our DFT code, r²SCAN DFPT Γ-point phonons, permittivity and Born charges with their ground state (12 atoms, 200 k-points, further k-points of its own for the field's response): 2.1 min on 16 vCPUs (AMD EPYC).", "pydefect, finite-size charge corrections, 67 runs: 2 to 4 s each on 4 vCPUs (AMD EPYC), summing to 3.9 min.", "Its runs, timed or not, include those on the perfect crystal, and any on an element, but not those behind its hull of competing phases."]}}